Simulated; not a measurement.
{"material": "AlN with Ca on 8.33% of the cation sites and Hf on 8.33% of the cation sites, as a (0001) film at +1% biaxial strain", "series": ["AlN with 4 X on cation sites and 4 Hf on cation sites, in a cell of 48 formula units, as a film at +1% strain: the element X changes", "AlN with 4 Ca on cation sites and 4 X on cation sites, in a cell of 48 formula units, as a film at +1% strain: the element X changes", "AlN with 4 Ca on cation sites and 4 Hf on cation sites, in a cell of 48 formula units, as a film: the strain changes", "AlN with n Ca on cation sites and n Hf on cation sites, in a cell of 48 formula units, as a film at +1% strain: the number n changes"], "method": "Plane-wave PAW DFT in our DFT code, with static nuclei, in a neutral periodic cell of 48 formula units, Al40Ca4Hf4N48. Structures were searched with the learned potential PET-MAD, which also proposed the steps, and relaxed on r²SCAN+rVV10's forces at the k-point (¼, ¼, ¼). Values in r²SCAN, PBEsol and LDA are each relaxed again in that functional, on its own lattice, and HSE06's are single points on the r²SCAN+rVV10 structures. Energies, gaps and charges are taken on four k-points that include Γ, after a search for lower electronic states, which also tries spin in the main method, and in the others if the gap is narrow. A gap is between the last filled and the first empty level there, a defect's included. The smooth cutoff is centred at 570 eV, or 510 eV in HSE06. The film is a bulk cell with no surfaces, whose plane is held at this strain from the same composition's stress-free wurtzite phase (positive is tensile). Its height is free. The cations are in one fixed quasi-random arrangement. Coordinations are Hoppe's effective ones, with their weighted bond lengths. The dopants' and vacancies' sites aren't searched again in the reversed state, so it can differ in energy. Uniform reversal is a climbing elastic band on which the columns of atoms along c are held in step. The atoms are otherwise free. A barrier is its top over the starting state. That top wasn't tested for a second unstable direction, so a lower way may lie beside it. The polarisation is half the charge that a reversal moves along c, by Berry phases. Those phases, and the images' and the reversed state's energies, are at (¼, ¼, ¼). The steepest slope is the field along c at which the band's own path would run downhill throughout. Nothing is relaxed in a field, so it only estimates the intrinsic coercive field. Real films switch by nuclei and moving walls, at lower fields. The free path holds no atoms, and its barrier depends on the cell's size. It was searched with PET-MAD, on which its way between the saddles rests. The other methods have only the saddle that is highest in the main one.", "known_errors": ["The checks against measurements give mean differences, for r²SCAN+rVV10 unless another method is named. Our marks were set beforehand. A value's is in brackets, and changes between compositions or stresses have to be within 50% of their size, with 80% going the right way.", "The polarisation, against the remanent one of AlScN, AlBN, AlYN, AlGdN, GaScN and ZnMgO films: 7% off on 15 values (mark 10%); the changes are 37% off; 6 of 6 go the right way. This met our marks.", "The steepest slope of a uniform reversal's energy against its polarisation, in stress-free cells, against alloy films' coercive fields: 4.0 times as large on 9 values (mark 50%). This missed our marks. In clamped AlScN it's 6 times. Films switch by nuclei and moving walls.", "That slope's relative changes, against those of coercive fields: the changes are 39% off; 12 of 14 go the right way. This met our marks.", "Barriers have no measured values. Other dopants weren't checked, nor the effects of vacancies.", "VASP's r²SCAN+rVV10 differs by 1% on 6 barriers (of 228 meV per formula unit on average).", "In undoped crystals, on 24 barriers (of 409 meV per formula unit on average), the differences from the RPA are 3% for r²SCAN+rVV10, 4% for r²SCAN, 8% for PBEsol, 4% for LDA and 2% for HSE06.", "The free path is searched twice, the second time harder, and the lower sound one is kept. ", "Our DFT code warns that the Berry phases' mesh is coarse, but 2×2×4 k-points changed 7 polarisations by 0.2% at most.", "Another quasi-random arrangement of the dopants changed 12 uniform barriers by 4% on average, and 19 meV per formula unit at most."], "starting_state": {"r²SCAN+rVV10": {"a_A": 3.235, "c_A": 5.002, "c_over_a": 1.546, "mean_u": 0.3903, "least_and_most_buckling_of_a_column_A": [0.22, 0.65], "volume_per_cation_site_A3": 22.66, "by_element": {"Al": {"coordination": 3.9, "bond_A": 1.909, "bader_charge_e": 2.49}, "Ca": {"coordination": 4.0, "bond_A": 2.261, "bader_charge_e": 1.44}, "Hf": {"coordination": 4.1, "bond_A": 2.059, "bader_charge_e": 2.34}, "N": {"coordination": 3.7, "bond_A": 1.926, "bader_charge_e": -2.39}}, "mean_stress_in_the_plane_GPa": 3.6}, "gap_eV": {"r²SCAN+rVV10": 2.9, "HSE06": 3.71}}, "uniform_reversal": {"by the layered hexagonal structure": {"motion": "Each buckled layer flattens, and buckles the other way.", "barrier_meV_per_formula_unit": {"r²SCAN+rVV10": 297.7, "r²SCAN": 304.3, "PBEsol": 256.9, "LDA": 257.8, "HSE06": 297.5}, "polarisation_uC_per_cm2": {"r²SCAN+rVV10": 117.2, "r²SCAN": 117.2, "PBEsol": 115.8, "LDA": 117.1}, "steepest_slope_as_a_field_there_and_back_MV_per_cm": {"r²SCAN+rVV10": [27.6, 26.2], "r²SCAN": [28.0, 26.6], "PBEsol": [24.3, 23.0], "LDA": [24.8, 23.6]}, "reversed_state's_energy_meV_per_formula_unit": {"r²SCAN+rVV10": 14.3, "r²SCAN": 14.3, "PBEsol": 13.4, "LDA": 13.3}, "r²SCAN+rVV10": {"anions'_mean_travel_against_the_cations_A": 1.094, "effective_charge_of_an_anion_over_that_travel_e": -3.03, "images": {"charge_switched_uC_per_cm2": [0.0, 7.1, 17.8, 33.4, 56.2, 85.0, 117.7, 147.4, 175.7, 199.1, 215.0, 226.3, 234.3], "energy_meV_per_formula_unit": [0.0, 13.8, 52.7, 113.1, 192.6, 266.3, 297.6, 271.5, 203.5, 125.4, 66.5, 27.9, 14.3], "largest_force_left_eV_per_A": 0.03}}, "top": {"r²SCAN+rVV10": {"a_A": 3.235, "c_A": 4.486, "c_over_a": 1.387, "mean_u": 0.5005, "least_and_most_buckling_of_a_column_A": [-0.01, 0.01], "volume_per_cation_site_A3": 20.33, "by_element": {"Al": {"coordination": 3.6, "bond_A": 1.862, "bader_charge_e": 2.52}, "Ca": {"coordination": 4.7, "bond_A": 2.177, "bader_charge_e": 1.36}, "Hf": {"coordination": 4.5, "bond_A": 2.044, "bader_charge_e": 2.34}, "N": {"coordination": 3.5, "bond_A": 1.884, "bader_charge_e": -2.4}}, "mean_stress_in_the_plane_GPa": -21.6}, "gap_eV": {"r²SCAN+rVV10": 2.18, "HSE06": 2.91}}}}, "lowest_free_path_found": {"search": "PET-MAD relaxed 10 paths, towards 1 reversed state. The one that was kept, by its r²SCAN+rVV10 top, began as the route by the layered hexagonal structure, taken by single columns. It has 20 high summits in PET-MAD, of which r²SCAN+rVV10 refined 1.", "barrier_meV_per_formula_unit": {"r²SCAN+rVV10": 68.9, "r²SCAN": 66.1, "PBEsol": 65.9, "LDA": 68.4, "HSE06": 65.7}, "r²SCAN+rVV10": {"barrier_eV_per_cell": 3.31, "barrier_over_the_lowest_uniform_one": 0.23, "columns_at_the_top": {"under a fifth of the way": 9, "on their way": 1, "over four fifths of the way": 14}}, "top": {"r²SCAN+rVV10": {"a_A": 3.235, "c_A": 5.04, "c_over_a": 1.558, "mean_u": 0.5191, "least_and_most_buckling_of_a_column_A": [-0.68, 0.65], "volume_per_cation_site_A3": 22.84, "by_element": {"Al": {"coordination": 3.9, "bond_A": 1.901, "bader_charge_e": 2.49}, "Ca": {"coordination": 4.1, "bond_A": 2.263, "bader_charge_e": 1.44}, "Hf": {"coordination": 4.1, "bond_A": 2.058, "bader_charge_e": 2.35}, "N": {"coordination": 3.7, "bond_A": 1.917, "bader_charge_e": -2.39}}, "mean_stress_in_the_plane_GPa": 1.6}, "gap_eV": {"r²SCAN+rVV10": 3.07, "HSE06": 3.87}}}, "changes": {"from": "AlN with Ca on 8.33% of the cation sites and Hf on 8.33% of the cation sites, as a (0001) film at 0% biaxial strain", "the barrier to uniform reversal by the layered hexagonal structure, in meV per formula unit": {"r²SCAN+rVV10": -66.6, "r²SCAN": -65.4, "PBEsol": -65.0, "LDA": -67.7, "HSE06": -65.5, "methods_agree_on_the_sign": "yes"}, "the barrier on the lowest free path found, in meV per formula unit": {"r²SCAN+rVV10": -5.2, "r²SCAN": -4.8, "PBEsol": -5.2, "LDA": -5.6, "HSE06": -4.7, "methods_agree_on_the_sign": "yes"}, "the polarisation that reverses by the layered hexagonal structure, in μC/cm²": {"r²SCAN+rVV10": -5.5, "r²SCAN": -5.4, "PBEsol": -5.7, "LDA": -6.1, "methods_agree_on_the_sign": "yes"}}, "r²SCAN+rVV10_structure_at_the_top_by_the_layered_hexagonal_structure": {"cell_A": [[9.705, 0.0, 0.0], [0.0, 11.206, 0.0], [0.0, 0.0, 8.972]], "fractional_positions": {"Al": "0.0030 0.0003 0.9736; 0.1620 0.2451 0.9744; 0.9984 0.1629 0.2197; 0.1632 0.4105 0.2090; 0.9939 0.9999 0.4711; 0.1553 0.2490 0.4691; 0.9961 0.1650 0.7246; 0.1563 0.4048 0.7327; 0.0043 0.5021 0.9621; 0.1614 0.7576 0.9564; 0.0043 0.6711 0.2199; 0.1637 0.9230 0.2260; 0.9958 0.5028 0.4837; 0.1583 0.7526 0.4886; 0.9975 0.6659 0.7254; 0.1592 0.9240 0.7183; 0.3271 0.0000 0.9728; 0.4977 0.2480 0.9737; 0.3298 0.1713 0.2165; 0.4998 0.4070 0.2160; 0.5064 0.2467 0.4709; 0.3270 0.1646 0.7281; 0.3311 0.4932 0.9616; 0.4996 0.7511 0.9503; 0.4972 0.9267 0.2257; 0.5067 0.7531 0.4954; 0.5024 0.9254 0.7198; 0.8348 0.2524 0.9615; 0.6664 0.1637 0.2197; 0.6734 0.9983 0.4730; 0.8321 0.2469 0.4830; 0.6690 0.1611 0.7254; 0.8407 0.4170 0.7241; 0.6692 0.5021 0.9559; 0.8418 0.7485 0.9618; 0.8383 0.9200 0.2187; 0.6741 0.5025 0.4917; 0.8396 0.7543 0.4841; 0.6785 0.6741 0.7233; 0.8382 0.9180 0.7266", "Ca": "0.3319 0.0102 0.4732; 0.5132 0.4037 0.7287; 0.3310 0.6691 0.7244; 0.6666 0.9991 0.9726", "Hf": "0.3279 0.6669 0.2183; 0.3288 0.4828 0.4805; 0.8375 0.4144 0.2223; 0.6688 0.6734 0.2235", "N": "0.9996 0.0034 0.2222; 0.1583 0.2482 0.2131; 0.9957 0.1645 0.4745; 0.1418 0.4087 0.4674; 0.9966 0.0048 0.7231; 0.1593 0.2440 0.7309; 0.9944 0.1662 0.9705; 0.1639 0.4131 0.9746; 0.0130 0.5090 0.2194; 0.1573 0.7598 0.2191; 0.9989 0.6636 0.4764; 0.1454 0.9095 0.4691; 0.0021 0.4994 0.7270; 0.1433 0.7635 0.7268; 0.0028 0.6637 0.9694; 0.1638 0.9195 0.9765; 0.3297 0.0060 0.2134; 0.5009 0.2444 0.2199; 0.3291 0.2036 0.4674; 0.5214 0.4120 0.4619; 0.3271 0.9995 0.7337; 0.4989 0.2185 0.7246; 0.3298 0.1690 0.9777; 0.5006 0.4187 0.9831; 0.3309 0.4833 0.2258; 0.4968 0.7642 0.2242; 0.3325 0.6700 0.4672; 0.5179 0.9100 0.4741; 0.3147 0.4809 0.7146; 0.5240 0.7605 0.7225; 0.3311 0.6611 0.9780; 0.4768 0.9064 0.9719; 0.6696 0.9991 0.2330; 0.8344 0.2397 0.2265; 0.6699 0.1653 0.4698; 0.8348 0.4163 0.4739; 0.6751 0.9993 0.7120; 0.8322 0.2533 0.7192; 0.6693 0.1898 0.9754; 0.8385 0.4193 0.9731; 0.6570 0.4962 0.2195; 0.8476 0.7560 0.2263; 0.6724 0.6664 0.4728; 0.8358 0.9153 0.4715; 0.6939 0.5145 0.7281; 0.8391 0.7530 0.7202; 0.6702 0.6694 0.9739; 0.8563 0.9047 0.9743"}}, "run_times": ["one route's r²SCAN+rVV10 relaxations and elastic bands in our DFT code, with starts and steps from PET-MAD (96 atoms): 813 s on 8 vCPUs (AMD EPYC 9755).", "a search for paths with PET-MAD, and its r²SCAN+rVV10 saddles in our DFT code, 2 runs (96 atoms): 2,569 to 4,784 s each on 16 vCPUs (Intel Xeon 6975P-C).", "r²SCAN+rVV10 single points in our DFT code, with a search for lower electronic states and Bader charges (96 atoms): 384 s on 8 vCPUs (AMD EPYC 9755).", "the phases, bands and saddle relaxed again in r²SCAN, in our DFT code, with steps from PET-MAD (96 atoms): 421 s on 8 vCPUs (AMD EPYC 9755).", "r²SCAN single points in our DFT code, with a search for lower electronic states (96 atoms): 194 s on 8 vCPUs (AMD EPYC 9755).", "the phases, bands and saddle relaxed again in PBEsol, in our DFT code, with steps from PET-MAD (96 atoms): 302 s on 8 vCPUs (AMD EPYC 9755).", "PBEsol single points in our DFT code, with a search for lower electronic states (96 atoms): 67 s on 8 vCPUs (Intel Xeon 6975P-C).", "the phases, bands and saddle relaxed again in LDA, in our DFT code, with steps from PET-MAD (96 atoms): 394 s on 8 vCPUs (AMD EPYC 9755).", "LDA single points in our DFT code, with a search for lower electronic states (96 atoms): 49 s on 8 vCPUs (AMD EPYC 9755).", "HSE06 single points in our DFT code, with a search for lower electronic states (96 atoms): 27 s on one H100.", "r²SCAN+rVV10 single points in our DFT code, with a search for lower electronic states and Berry phases (96 atoms): 695 s on 8 vCPUs (AMD EPYC 9755).", "r²SCAN single points in our DFT code, with a search for lower electronic states and Berry phases (96 atoms): 369 s on 8 vCPUs (AMD EPYC 9755).", "PBEsol single points in our DFT code, with a search for lower electronic states and Berry phases (96 atoms): 93 s on 8 vCPUs (AMD EPYC 9755).", "LDA single points in our DFT code, with a search for lower electronic states and Berry phases (96 atoms): 85 s on 8 vCPUs (AMD EPYC 9755)."]}